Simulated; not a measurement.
{"formula": "BaCeN2", "space_group": "P6_3/mmc", "property": "infrared spectrum", "method": {"name": "r²SCAN, from the harmonic vibrations at Γ and the Born charges", "program": "dft", "known_error": "In our tests of r²SCAN on 200 measured infrared and Raman lines of 41 crystals, half of the frequencies were within 1.6% and nine in ten within 7%, soft ones worst, but no intensity was compared with a measurement."}, "notes": ["By symmetry, the optical modes are A1g + E1g + 2E2g, seen in Raman spectra alone; 2A2u + 2E1u, seen in infrared spectra alone; and 2B1g + 2B2u + 2E2u, seen in neither.", "Only a few kinds of bond are examined in naming a mode's motion, so it may also stretch others.", "The lines are at their harmonic, transverse frequencies. Stability away from Γ wasn't calculated. Intensities are areas, averaged over directions and for a mole of the formula as it's written. A relative one has the largest as 100, and is null where symmetry forbids the line. Brackets give the direction of the field that is absorbed. Only the main shares of the kinetic energy are given."], "caution": "The crystal's structure or ground state is in some doubt; see the notes after the results.", "values": {"infrared_active_lines": 4, "strongest_line_cm-1": 186, "its_intensity_km_per_mol": 5118, "total_intensity_km_per_mol": 7651, "highest_polar_longitudinal_frequency_cm-1": 469, "lines": [{"frequency_cm-1": 52, "symmetry": "E2u", "relative_intensity": null, "raman_active": false, "kinetic_energy": "Ce 88%"}, {"frequency_cm-1": 63, "symmetry": "E2g", "relative_intensity": null, "raman_active": true, "kinetic_energy": "Ba 98%"}, {"frequency_cm-1": 85, "symmetry": "E1u (⊥ c)", "relative_intensity": 2, "raman_active": false, "kinetic_energy": "Ba 51%, Ce 49%"}, {"frequency_cm-1": 128, "symmetry": "A2u (∥ c)", "relative_intensity": 27, "raman_active": false, "kinetic_energy": "N 52%, Ba 39%"}, {"frequency_cm-1": 132, "symmetry": "B2u", "relative_intensity": null, "raman_active": false, "kinetic_energy": "Ce 92%"}, {"frequency_cm-1": 134, "symmetry": "B1g", "relative_intensity": null, "raman_active": false, "kinetic_energy": "Ba 98%"}, {"frequency_cm-1": 161, "symmetry": "E2u", "relative_intensity": null, "raman_active": false, "kinetic_energy": "N 88%", "motion": "stretches Ce–N"}, {"frequency_cm-1": 186, "symmetry": "E1u (⊥ c)", "relative_intensity": 100, "raman_active": false, "kinetic_energy": "N 91%", "motion": "stretches Ce–N"}, {"frequency_cm-1": 218, "symmetry": "E1g", "relative_intensity": null, "raman_active": true, "kinetic_energy": "N 100%", "motion": "stretches Ce–N"}, {"frequency_cm-1": 232, "symmetry": "E2g", "relative_intensity": null, "raman_active": true, "kinetic_energy": "N 98%", "motion": "stretches Ce–N"}, {"frequency_cm-1": 239, "symmetry": "A2u (∥ c)", "relative_intensity": 21, "raman_active": false, "kinetic_energy": "Ce 45%, N 39%, Ba 16%"}, {"frequency_cm-1": 480, "symmetry": "B1g", "relative_intensity": null, "raman_active": false, "kinetic_energy": "N 98%"}, {"frequency_cm-1": 482, "symmetry": "B2u", "relative_intensity": null, "raman_active": false, "kinetic_energy": "N 92%", "motion": "stretches Ce–N"}, {"frequency_cm-1": 493, "symmetry": "A1g", "relative_intensity": null, "raman_active": true, "kinetic_energy": "N 100%"}]}, "structure": {"cell": {"a": 3.669, "c": 12.651}, "sites": [["Ba", "2c", "1/3", "2/3", 0.25], ["Ce", "2a", 0, 0, 0], ["N", "4f", "1/3", "2/3", 0.5967]], "relaxed_in": "r²SCAN", "starting_structure": "a calculated one from the Materials Project"}, "ground_state": {"method": "r²SCAN", "program": "dft", "energy_above_hull_meV_per_atom": 0, "magnetic_order": "none"}, "notes_on_the_results": {"notes": ["The Born charges, as means over directions and each element's atoms, are 2.63 for Ba, 5.47 for Ce and −4.05 for N. A line's dipole needn't follow from the mean Born charges, since their principal values run from 2.04 to 3.81 for Ba and from 4.20 to 6.10 for Ce.", "The remaining notes are on the crystal's structure and ground state.", "Learned potentials relaxed some other structures of this formula and put them higher, and DFT didn't calculate them, so one may still be lower.", "At its size, the gap in r²SCAN is typically 20 to 40% too narrow, by our tests, and can be under half the real one."]}, "run_times": {"this_property": ["r²SCAN DFPT Γ-point phonons, permittivity and Born charges with their ground state (8 atoms, 243 k-points, 400-point k-mesh for the field's response in a reduced basis, 1,024-point k-mesh for the sum of the electric susceptibility): 7.8 min on 4 vCPUs (Intel Xeon 6975P-C)."]}}